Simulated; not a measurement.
{"formula": "Th2B2C3", "space_group": "Pnnm", "property": "Bader charges", "method": {"name": "r²SCAN, with Bader's analysis of the density", "program": "our DFT code", "known_error": "In our tests on over 100 crystals, our DFT code's and VASP's mean charges of an element differed by 0.01 e in the median, and by about 0.3 e at most, in perchlorates, where our DFT code's match a calculation with all the electrons."}, "notes": ["Sites are numbered by element in the order of the structure's list, and are given only where an element's atoms differ by 0.05 e or more.", "A Bader charge is not an oxidation state: in a salt it's usually smaller, and in an alloy it also counts how the atoms share the space.", "Our own script averages the atoms' charges, and gives any maximum of the density on a bond between two like atoms of a non-metal or metalloid to those atoms.", "Electrons between the atoms, as in an electride, count as an atom's unless the density has a maximum there.", "The values leave out spin–orbit coupling."], "values": {"mean_charges_e": {"Th": 2.18, "B": 1.23, "C": -2.27}, "charges_of_unlike_sites_e": {"C1": -2.37, "C2": -2.22}, "mean_basin_volumes_Å3": {"Th": 19.5, "B": 5.7, "C": 15.2}}, "structure": {"cell": {"a": 3.997, "b": 13.129, "c": 3.66}, "sites": [["Th", "4g", 0.3571, 0.3562, 0], ["B", "4g", 0.3311, 0.0515, 0], ["C", "2a", 0, 0, 0], ["C", "4g", 0.3915, 0.1666, 0]], "relaxed_in": "r²SCAN", "starting_structure": "a calculated one from the Open Quantum Materials Database"}, "ground_state": {"method": "r²SCAN", "program": "our DFT code", "energy_above_hull_meV_per_atom": 0, "magnetic_order": "none"}, "run_times": {"this_property": ["Our DFT code, r²SCAN single point with Bader charges (14 atoms, 462 k-points): 12 s on 16 vCPUs (AMD EPYC)."]}}